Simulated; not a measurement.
{"formula": "Co3O4", "space_group": "Fd-3m", "property": "lattice thermal conductivity", "of": {"temperature_K": 600}, "method": {"name": "the phonons' Boltzmann equation with three-phonon, four-phonon and isotope scattering but none by spins, and wave-like tunnelling between branches, on forces from r²SCAN+U", "program": "The DFT code, phono3py 4.13 and FourPhonon 1.3, with our own scripts for the force constants", "known_error": "In our test of r²SCAN near 300 K on 44 crystals that are bonded in three dimensions, it lay typically 13% above single crystals' measured values and 50% above polycrystals', and one in ten was off by a factor of 2. None of those was a metal or a magnet, or held hydrogen."}, "notes": ["Those differ slightly, which adds to the error of any difference between the runs, and can by itself fail a check.", "The conductivity is a mean over directions, for the perfect lattice as it is at 0 K, whether or not that survives to this temperature.", "The force constants were fitted to the forces in 22 randomly displaced supercells, with Born charges found by perturbation theory with PBEsol+U, on the crystal as relaxed in that, with a U of 3.32 eV on Co.", "The strongest bonds set the cubic forces' share, which says little of a loosely held atom.", "The carriers' medians are weighted by the heat that each mode carries, and that of the free path needn't be the product of the other two. These medians follow whichever modes still carry the heat, so more scattering can raise them.", "Branches are counted from the lowest at each wavevector.", "The phonons' mesh has 729 wavevectors, and a listed mode's share of the heat is that of all its equivalent wavevectors together. The modes nearest Γ also stand for the longer waves that the mesh misses, so their shares, and those of the lowest frequencies, depend on the mesh.", "Tunnelling between branches is in the conductivity, and is left out of the shares of the heat and of the medians.", "The grains' walls are taken to scatter every phonon.", "An element's sites are numbered in the order in which the structure lists them.", "The heat capacity and the diffusivity too are the vibrations' alone.", "Wavevectors q are in the reciprocal axes of the conventional cell.", "The remaining notes are on the crystal's structure and ground state.", "In our tests on oxides, the gap in r²SCAN with a U missed measured ones by 0.5 eV on average, and was about as often too wide as too narrow.", "r²SCAN+U can choose the wrong magnetic order, or give one to a crystal that really has none."], "values": {"conductivity_W_per_m_K": 29, "isotopically_pure_conductivity_W_per_m_K": 29, "conductivity_in_100_nm_grains_W_per_m_K": 16, "frequency_below_which_heat_is_carried_in_100_nm_grains_cm-1": {"50%": 132, "90%": 320}, "percent_of_heat_by_the_lowest_three_branches_in_100_nm_grains": 65, "lattice_thermal_diffusivity_mm2_per_s": 7.2, "isochoric_heat_capacity_MJ_per_m3_K": 3.96, "heat_carriers": {"median_free_path_nm": 75, "median_speed_km_per_s": 4.0, "median_lifetime_ps": 18, "percent_of_heat_capacity_that_carries_half_the_heat": 1.0}, "frequency_below_which_heat_is_carried_cm-1": {"50%": 100, "90%": 276}, "percent_of_heat_by_frequency_cm-1": {"0 to 50": 13, "50 to 100": 36, "100 to 150": 27, "150 to 200": 6, "200 to 250": 4, "250 to 300": 6, "300 to 350": 4, "over 350": 4}, "percent_of_heat_by_branch": {"1": 23, "2": 32, "3": 25, "4": 1, "5": 1, "6": 1, "7 to 42": 17}, "modes_that_carry_the_most_heat": [{"branch": 3, "at": "q = (1/9, 1/9, 1/9)", "equivalent_wavevectors": 8, "frequency_cm-1": 61, "speed_km_per_s": 7.6, "lifetime_ps": 53, "percent_of_heat": 6.9}, {"branch": 3, "at": "q = (1/3, 1/9, 1/9)", "equivalent_wavevectors": 24, "frequency_cm-1": 110, "speed_km_per_s": 7.0, "lifetime_ps": 18, "percent_of_heat": 4.1}, {"branch": 2, "at": "q = (1/9, 1/9, 1/9)", "equivalent_wavevectors": 8, "frequency_cm-1": 29, "speed_km_per_s": 3.6, "lifetime_ps": 120, "percent_of_heat": 3.4}, {"branch": 1, "at": "q = (1/9, 1/9, 1/9)", "equivalent_wavevectors": 8, "frequency_cm-1": 29, "speed_km_per_s": 3.6, "lifetime_ps": 120, "percent_of_heat": 3.4}, {"branch": 2, "at": "q = (1/3, 1/9, 1/9)", "equivalent_wavevectors": 24, "frequency_cm-1": 62, "speed_km_per_s": 4.0, "lifetime_ps": 41, "percent_of_heat": 3.2}, {"branch": 3, "at": "q = (2/9, 2/9, 0)", "equivalent_wavevectors": 12, "frequency_cm-1": 96, "speed_km_per_s": 7.1, "lifetime_ps": 23, "percent_of_heat": 3.0}, {"branch": 1, "at": "q = (2/9, 0, 0)", "equivalent_wavevectors": 6, "frequency_cm-1": 39, "speed_km_per_s": 4.3, "lifetime_ps": 100, "percent_of_heat": 2.9}, {"branch": 2, "at": "q = (2/9, 0, 0)", "equivalent_wavevectors": 6, "frequency_cm-1": 39, "speed_km_per_s": 4.3, "lifetime_ps": 100, "percent_of_heat": 2.9}], "heat_capacity_weighted_anharmonic_linewidth_percent_of_frequency": 0.79, "cubic_forces_at_classical_thermal_displacements_percent_of_harmonic": 19, "four_phonon_percent_of_heat_carrying_phonons_scattering": 6, "tunnelling_percent_of_conductivity": 3}, "structure": {"origin_choice": 2, "cell": {"a": 8.085}, "sites": [["Co", "8a", 0.125, 0.125, 0.125], ["Co", "16d", 0.5, 0.5, 0.5], ["O", "32e", 0.2639, 0.2639, 0.2639]], "relaxed_in": "r²SCAN+U (U = 2.3 eV on Co)", "starting_structure": "a measured one from the Crystallography Open Database"}, "ground_state": {"method": "r²SCAN+U", "program": "dft", "energy_above_hull_meV_per_atom": 0, "magnetic_order": "antiferromagnetic"}, "notes_on_the_results": {"notes": ["The forces are those of the antiferromagnetic state that was calculated, at 0 K. Its spins or orbitals then have less symmetry than the crystal, so the fit averages the force constants over their domains, and misses the harmonic forces by 1.3%. Heat that the spins carry is left out, and so is their scattering of phonons. That scattering would lower the lattice's part, above all where the spins are disordered. In our test at 300 K, MnF₂, MnO and MnTe, and NiO and Fe₂O₃ with a U, came out at 0.7 to 1.4 times their measured conductivities, but Cr₂O₃ at 3.4 times.", "The conductivity would be 7% higher without four-phonon scattering, and 1% lower in the relaxation-time approximation.", "Our own correction for the longest sound waves, which phono3py's mesh samples poorly, gives 11% of the conductivity.", "Tunnelling isn't calculated again for the mean values without four-phonon scattering, with one isotope of each element and in grains, but is held at 0.72 W/(m K).", "By the fitted force constants, the lowest optical mode at Γ is 202 cm⁻¹, with 92% of its kinetic energy on Co (92% on Co1); and the lowest mode of the waves that double the cell, at L, is 111 cm⁻¹, moving the atoms mostly across the wavevector, with 73% of its kinetic energy on Co (49% on Co2 and 23% on Co1) and 27% on O.", "A separate calculation of its harmonic spectrum, by frozen waves, found no imaginary mode at its own wavevectors."]}, "run_times": {"this_property": ["Drawing of randomly displaced supercells: 1 s on 4 vCPUs (Intel Xeon).", "r²SCAN+U single point, 25 runs (spin-polarised): from 2.1 min (84 atoms, 6 k-points) to 19 min (140 atoms, 2×2×2 k-mesh) on 16 vCPUs (AMD EPYC), summing to 3.1 h.", "r²SCAN+U single point, with its SCF unconverged (112 atoms, 6 k-points, spin-polarised): 21 min on 16 vCPUs (AMD EPYC).", "r²SCAN+U single point (112 atoms, 6 k-points, spin-polarised): 30 min on 32 vCPUs (AMD EPYC).", "PBEsol+U single point, 2 runs (28 atoms, 32 k-points, spin-polarised): 16 s each on 4 vCPUs (AMD EPYC).", "PBEsol+U single point (28 atoms, 196 k-points, spin-polarised): 26 s on 16 vCPUs (AMD EPYC).", "PBEsol+U search for the lowest filling of the orbitals (28 atoms, 16 k-points, spin-polarised, light settings): 94 s on 4 vCPUs (AMD EPYC).", "PBEsol+U relaxation (28 atoms, 32 k-points, spin-polarised, 5 steps): 9 s on 16 vCPUs (AMD EPYC).", "PBEsol+U single point with band energies, 3 runs (28 atoms, 196 k-points, spin-polarised): from 18 s (bands at 19 k-points) to 22 s (bands at 35 k-points) on 16 vCPUs (AMD EPYC), summing to 61 s.", "PBEsol+U DFPT permittivity and Born charges with their ground state (28 atoms, 64 k-points, 128-point k-mesh for the field's response in a reduced basis, spin-polarised): 5.9 min on 16 vCPUs (AMD EPYC).", "phono3py and FourPhonon, phonon Boltzmann transport with three-phonon scattering and randomly sampled four-phonon processes, after a fit of force constants to given forces (14 atoms, 729 three-phonon q-points): 78 s on 16 vCPUs (AMD EPYC).", "Together these used 74 vCPU-hours."]}}